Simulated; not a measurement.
{"formula": "PdAu8", "space_group": "I4/mmm", "property": "relaxed structure and formation energy", "method": {"name": "r²SCAN", "program": "dft", "known_error": "On alloys and other crystals with few anions or none in our tests, it missed measured formation enthalpies by 0.05 eV per atom and volumes by 1.5% on average. Its competing phases and elements may have used any of our builds. Put on one zero, their energies agreed within 0.13 meV per atom in nine of ten, but about one magnetic run in fifty ended in another state."}, "notes": ["A learned potential took the relaxation's first steps, and DFT finished it. No distortion of lower symmetry was looked for, except any that an order of spins or orbitals brings, so the crystal may be unstable against one.", "The values with spin–orbit coupling rest on a further run, with no atom moved. All the others leave it out.", "The hull is built from a list of measured and predicted phases of these elements, in the same method. Most of those were relaxed by a learned potential and then loosely by DFT, which in a few left the potential's cell as it was.", "In our tests the cohesive energies of 22 transition metals missed by 0.4 eV per atom on average, and a compound carries its elements' errors in proportion.", "The states at the Fermi level are averaged over about 0.1 eV.", "A label such as Au1 counts that element's sites, in the structure's order.", "The formation energy is relative to fcc Pd (ferromagnetic in r²SCAN, unlike the real metal; the moments lower that metal by about 10 meV per Pd atom) and fcc Au.", "Our list of phases has no other structure of this formula, so none was compared."], "structure": {"cell": {"a": 8.624, "c": 4.164}, "sites": [["Pd", "2a", 0, 0, 0], ["Au", "8h", 0.335, 0.335, 0], ["Au", "8i", 0.3315, 0, 0]], "relaxed_in": "r²SCAN", "before_relaxation": {"source": "a calculated one from the Open Quantum Materials Database", "space_group": "I4/mmm", "cell": {"a": 8.781, "c": 4.149}, "sites": [["Pd", "2a", 0, 0, 0], ["Au", "8h", 0.3352, 0.3352, 0], ["Au", "8i", 0.3316, 0, 0]]}}, "values": {"formation_energy_eV_per_atom": -0.044, "energy_above_hull_meV_per_atom": 0, "cohesive_energy_eV_per_atom": 3.54, "band_gap_eV": 0.0, "states_at_fermi_level_per_eV_per_atom": 0.28, "unenhanced_sommerfeld_coefficient_mJ_per_K2_per_mol_of_atoms": 0.65, "density_g_per_cm3": 18.04, "volume_Å3_per_atom": 17.2, "magnetic_order": "none", "formation_energy_with_spin_orbit_eV_per_atom": -0.048, "band_gap_with_spin_orbit_eV": 0.0, "states_at_fermi_level_with_spin_orbit_per_eV_per_atom": 0.29, "dimensions_of_bonding": 3, "is_polar": false, "nearest_neighbours_Å": {"Au–Au": 2.85, "Pd–Au": 2.86}, "neighbours": {"Pd": "12 Au (4 at 2.86 and 8 at 2.90 Å) [cuboctahedron]", "Au1": "10 Au at 2.85 to 2.94 Å and 2 Pd at 2.90 Å [cuboctahedron]", "Au2": "1 Pd at 2.86 Å and 11 Au at 2.89 to 2.92 Å [cuboctahedron]"}, "lowest_mixture_of_other_formulas": [{"formula": "PdAu5", "space_group": "Cmmm", "share_of_atoms": 0.667, "formation_energy_eV_per_atom": -0.064, "structure_is_from": "Alexandria"}, {"formula": "Au", "share_of_atoms": 0.333}], "energy_above_that_mixture_meV_per_atom": -2}, "notes_on_the_results": {"notes": ["The relaxed crystal is itself among the listed phases, one from OQMD.", "No lower state came from starting with parallel spins."]}, "run_times": {"relaxation_and_ground_state": ["The learned potential PET-MAD, first guess at the structure, which DFT may not use (9 atoms): 15 s on 4 vCPUs (Intel Xeon).", "r²SCAN single point, 5 runs (9 atoms): from 7 s (192 k-points, light settings) to 15 s (648 k-points) on 4 vCPUs (AMD EPYC), summing to 52 s.", "r²SCAN relaxation, 2 runs (9 atoms): 10 s (320 k-points, 7 steps) and 15 s (648 k-points, 6 steps) on 16 vCPUs (AMD EPYC).", "r²SCAN single point with band energies (9 atoms, 320 k-points, bands at 134 k-points): 11 s on 16 vCPUs (AMD EPYC).", "r²SCAN single point with density of states (9 atoms, 192 k-points, 1,536-point k-mesh for the density of states): 20 s on 4 vCPUs (AMD EPYC).", "r²SCAN+SOC single point with density of states (9 atoms, 192 k-points, 1,536-point k-mesh for the density of states): 76 s on 16 vCPUs (AMD EPYC).", "Together these used 36 vCPU-minutes."]}}